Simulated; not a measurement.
{"formula": "C3H4EuN4O3", "space_group": "P2_1/c", "property": "orbital make-up of the electronic states", "method": {"name": "r²SCAN+rVV10, with Löwdin's projections of the states", "program": "our DFT code", "known_error": "In our tests on 61 crystals, our DFT code and VASP agreed within 0.05 eV on a centre and 1 point on a share nine times in ten, but another choice of orbitals often changes a share by 10 to 60% of itself, and typically moves a centre by 0.1 eV, or by 0.3 for an early metal's d and 0.7 for a metal's p."}, "notes": ["Our DFT code projects the states on free atoms' orbitals, made orthogonal by Löwdin's method, and our own script averages over energy, so counts and shares are approximate.", "A shell's centre is the mean energy of the middle 80% of its filled states, over all its element's atoms, and its marks are the means around their 10% and 90% points. Its count includes its share of the bonds, so a formally empty shell has one too.", "Energies are from the valence-band top, and states are counted down to −12 eV. A shell may have gaps between its marks, so its centre is a mean and needn't be a level. Weight in a distant band can pull a mark far out, and the centre too.", "The shares of the highest filled and the lowest empty state are means over any states that are degenerate with them. Those within 0.3 eV can differ, since a flatter band nearby can outweigh that state.", "The d shell of Eu is wide enough to take in part of the neighbours' states, so its weight in the filled states can be too high.", "These states are calculated without spin–orbit coupling, which would split Eu 4f.", "The remaining notes are on the crystal's structure and ground state.", "r²SCAN can make the volume of a compound of divalent Eu 5% too small.", "r²SCAN puts europium's filled 4f states too high, so the real gap may be much wider than r²SCAN's.", "r²SCAN+rVV10 can choose the wrong magnetic order, or give one to a crystal that really has none."], "caution": "Some of these results are doubtful; see the notes after them.", "values": {"filled_shells": {"Eu 5d": {"electrons_per_atom": 0.8, "centre_eV": -7.69, "lower_mark_eV": -10.6, "upper_mark_eV": -4.9}, "Eu 4f": {"electrons_per_atom": 7.0, "centre_eV": -0.1, "lower_mark_eV": -0.2, "upper_mark_eV": 0.0}, "C 2p": {"electrons_per_atom": 1.6, "centre_eV": -9.16, "lower_mark_eV": -10.2, "upper_mark_eV": -6.6}, "O 2p": {"electrons_per_atom": 4.5, "centre_eV": -7.96, "lower_mark_eV": -11.3, "upper_mark_eV": -5.0}, "N 2p": {"electrons_per_atom": 3.2, "centre_eV": -6.74, "lower_mark_eV": -10.1, "upper_mark_eV": -4.8}, "H 1s": {"electrons_per_atom": 0.2, "centre_eV": -10.16, "lower_mark_eV": -11.2, "upper_mark_eV": -8.2}}, "shares_within_0.3_eV_of_the_valence_band_top_percent": {"Eu 4f": 98}, "shares_within_0.3_eV_of_the_conduction_band_bottom_percent": {"H 1s": 14, "Eu 5d": 14, "C 2p": 7, "N 2p": 2, "O 2p": 2, "Eu 4f": 1, "the rest": 60}, "shares_of_the_highest_filled_state_percent": {"Eu 4f": 98, "N 2p": 1, "O 2p": 1}, "shares_of_the_lowest_empty_state_percent": {"H 1s": 14, "Eu 5d": 13, "C 2p": 5, "Eu 4f": 1, "O 2p": 1, "N 2p": 1, "the rest": 65}, "other_spins_edge_below_the_valence_band_top_eV": 4.61, "other_spins_edge_above_the_conduction_band_bottom_eV": 0.09, "top_and_bottom_have_opposite_spins": false}, "structure": {"cell": {"a": 7.723, "b": 6.994, "c": 12.868, "beta": 99.23}, "sites": [["Eu", "4e", 0.0071, 0.223, 0.1957], ["C", "4e", 0.1575, 0.6322, 0.0748], ["C", "4e", 0.1809, 0.13, 0.9605], ["C", "4e", 0.3861, 0.5531, 0.7883], ["O", "4e", 0.1775, 0.7131, 0.9946], ["O", "4e", 0.2212, 0.5339, 0.7705], ["O", "4e", 0.2144, 0.1601, 0.0542], ["N", "4e", 0.1401, 0.5518, 0.1538], ["N", "4e", 0.1489, 0.0998, 0.8687], ["N", "4e", 0.4691, 0.5903, 0.8862], ["N", "4e", 0.4815, 0.538, 0.7105], ["H", "4e", 0.3924, 0.6257, 0.94], ["H", "4e", 0.3859, 0.0301, 0.7747], ["H", "4e", 0.4045, 0.1338, 0.6016], ["H", "4e", 0.417, 0.005, 0.1399]], "relaxed_in": "r²SCAN+rVV10", "starting_structure": "a calculated one from the Open Quantum Materials Database"}, "ground_state": {"method": "r²SCAN+rVV10", "program": "our DFT code", "energy_above_hull_meV_per_atom": 79, "magnetic_order": "ferromagnetic", "kind_of_order_is_decided_in_this_method": false}, "notes_on_the_results": {"notes": ["What a shell has below the lowest energy that is counted, as in the 2s bands of N, O and F, is left out, so its count can be short. That limit may run through a band here, so the marks and centres of C 2p, O 2p, N 2p and H 1s may depend on it.", "The rest of the states lies in shells that aren't named, such as most elements' outer s, or in no orbital, as between the atoms. At the conduction-band bottom it is so large that the named shells are a poor description. Most metals' empty p shells aren't projected on, so their neighbours' counts and shares take in part of that weight.", "The remaining notes are on the crystal's structure and ground state.", "The magnetic order is undecided, since the lowest states are too close to rank with confidence."]}, "run_times": {"this_property": ["Our DFT code, r²SCAN+rVV10 single point with density of states (60 atoms, 60 k-points, 320-point k-mesh for the density of states, spin-polarised): 6.5 min on 16 vCPUs (AMD EPYC)."]}}